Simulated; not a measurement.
{"material": "amorphous Zr₀.₈Hf₀.₂O₁.₄₅N₀.₃₆ on SiGe", "family": "amorphous insulators on silicon, germanium and other cubic channels", "design": {"channel": "SiGe", "host": "Zr", "guest": "Hf", "share": 0.2, "nitrogen": 0.2}, "what": "one cell of amorphous Zr₀.₈Hf₀.₂O₁.₄₅N₀.₃₆", "formula": "Hf7Zr28N12O52", "method": "Quenched from the melt with the learned potential PET-MAD, which also gave the vibrations, and relaxed with its cell in r²SCAN (our DFT code). The gap with vibrations is from one snapshot, so its difference from the gap at rest is noisy. A gap is at Γ. It passes over one filled level for every 20 anions, and up to as many empty ones that are spread over fewer than ten atoms. The optical permittivity is from r²SCAN in VASP.", "check_against_measurements": {"summary": "This method failed its check, against internal photoemission from one group on 12 channels and photoemission from seven groups on silicon. Between channels, a change in the insulator's conduction edge over the channel's valence edge was 0.68 eV off (root mean square), where 0.5 was allowed and predicting no change gives 0.70. A change of insulator was 0.69 eV off for electrons, against 0.64, and 0.87 for holes, against 0.92. Without silica, both were about twice as far off as predicting no change. Against internal photoemission, the conduction edges of insulators other than silica lay 0.5 eV too low on silicon, on average, and 0.5 eV too high on germanium. Barriers for holes were 0.7 eV too high on average, and Al₂O₃'s and HfO₂'s on silicon 0.9 to 2.3 eV too high. Nine of the alloy channels weren't compared, SiGe among them. The channel's gap, which the barrier for electrons subtracts, is unchecked, as are the density, the permittivity and the bonds.", "properties": {}}, "caveats": ["By our own rule, a cell is partly crystallised if its cations' strongest Bragg peak is over half a perfect crystal's. Glassy ones have 0.15 to 0.4 of it, and some lie between.", "The hybrid's gaps of these glasses can miss those of real films by about 2 eV either way. Silica's is 9.9 eV against a measured 8.9 (Afanas'ev and Stesmans, 2000)."], "quench_ps": 13.8, "partly_crystallised": false, "density_g_cm3": 5.975, "optical_permittivity_zz": 4.946, "gap_ev": {"r2scan": 3.457, "hse06": 4.338, "dielectric_dependent_pbe0": 4.699, "dielectric_dependent_pbe0_with_vibrations": 4.445}, "cations": {"Hf": {"anions_around": 5.714, "median_bond_angstrom": 2.071}, "Zr": {"anions_around": 6.179, "median_bond_angstrom": 2.144}}, "largest_force_left_ev_angstrom": 0.032, "structure_from_learned_potential": {"lattice_angstrom": [[11.02, 0.0, 0.0], [0.0, 11.02, 0.0], [0.0, 0.0, 11.02]], "sites_fractional": [["O", 0.035, 0.1122, 0.9702], ["Zr", 0.0007, 0.9696, 0.3072], ["Zr", 0.3926, 0.9436, 0.2972], ["O", 0.4057, 0.1512, 0.5217], ["N", 0.1697, 0.7723, 0.6588], ["O", 0.2947, 0.7438, 0.9522], ["O", 0.456, 0.7549, 0.7297], ["Hf", 0.5387, 0.3204, 0.264], ["O", 0.9219, 0.235, 0.6405], ["O", 0.1179, 0.3978, 0.9866], ["Zr", 0.6682, 0.552, 0.0206], ["O", 0.3523, 0.5524, 0.1859], ["O", 0.0354, 0.8853, 0.4708], ["O", 0.0048, 0.6311, 0.4708], ["N", 0.5519, 0.6763, 0.9594], ["Zr", 0.2007, 0.4245, 0.81], ["O", 0.289, 0.3049, 0.6636], ["O", 0.9798, 0.1412, 0.3588], ["Zr", 0.0903, 0.63, 0.3005], ["O", 0.8233, 0.9318, 0.3917], ["O", 0.1751, 0.3071, 0.4358], ["Zr", 0.3774, 0.6593, 0.3284], ["O", 0.0763, 0.6268, 0.0956], ["O", 0.7651, 0.6228, 0.3803], ["Zr", 0.7383, 0.7272, 0.7588], ["O", 0.0592, 0.5559, 0.8246], ["O", 0.3297, 0.5349, 0.6934], ["N", 0.2273, 0.0152, 0.3569], ["Zr", 0.4632, 0.5714, 0.8245], ["Zr", 0.6507, 0.5618, 0.5134], ["Hf", 0.0997, 0.2611, 0.5934], ["Zr", 0.9645, 0.5002, 0.9904], ["O", 0.6724, 0.7526, 0.5631], ["O", 0.6667, 0.2866, 0.661], ["O", 0.9596, 0.7672, 0.2836], ["O", 0.7994, 0.4717, 0.6009], ["O", 0.2353, 0.58, 0.4225], ["Zr", 0.3071, 0.4503, 0.5274], ["O", 0.4014, 0.3552, 0.3838], ["O", 0.8348, 0.5769, 0.1098], ["O", 0.9129, 0.3794, 0.3928], ["Zr", 0.7357, 0.4217, 0.7738], ["Hf", 0.0531, 0.6337, 0.6515], ["O", 0.2325, 0.9876, 0.8623], ["O", 0.6641, 0.3972, 0.4104], ["Zr", 0.5614, 0.1456, 0.597], ["Zr", 0.782, 0.2031, 0.0741], ["O", 0.522, 0.9445, 0.964], ["Zr", 0.2964, 0.1238, 0.7477], ["Zr", 0.2066, 0.0905, 0.05], ["O", 0.12, 0.4567, 0.2406], ["Zr", 0.286, 0.8284, 0.7808], ["O", 0.5631, 0.9531, 0.4061], ["N", 0.8973, 0.3408, 0.1466], ["Zr", 0.7006, 0.0412, 0.3201], ["Zr", 0.4713, 0.2911, 0.9394], ["O", 0.4869, 0.1594, 0.7797], ["N", 0.3472, 0.4506, 0.9242], ["O", 0.1193, 0.4536, 0.6188], ["N", 0.863, 0.3518, 0.8962], ["Zr", 0.2635, 0.4142, 0.1077], ["Zr", 0.9141, 0.9631, 0.9988], ["O", 0.7468, 0.8662, 0.8678], ["Zr", 0.6369, 0.0299, 0.8607], ["N", 0.6314, 0.4542, 0.174], ["Hf", 0.4489, 0.8052, 0.0399], ["O", 0.1634, 0.0898, 0.6096], ["Zr", 0.0326, 0.2947, 0.2656], ["Hf", 0.944, 0.2051, 0.8323], ["O", 0.6825, 0.2095, 0.2359], ["Hf", 0.8002, 0.305, 0.5133], ["Zr", 0.1476, 0.7884, 0.0658], ["Zr", 0.5043, 0.8503, 0.5715], ["N", 0.3661, 0.8231, 0.4487], ["O", 0.618, 0.5729, 0.7031], ["N", 0.8252, 0.0298, 0.1541], ["O", 0.4278, 0.3157, 0.117], ["Zr", 0.7945, 0.4677, 0.2581], ["O", 0.8907, 0.7277, 0.6563], ["N", 0.8137, 0.0904, 0.8963], ["Zr", 0.2069, 0.9213, 0.5221], ["N", 0.201, 0.2254, 0.1842], ["N", 0.5911, 0.4322, 0.8909], ["O", 0.6153, 0.1826, 0.9874], ["O", 0.0744, 0.9544, 0.1334], ["Hf", 0.2963, 0.1901, 0.3546], ["O", 0.452, 0.1259, 0.2753], ["O", 0.3044, 0.197, 0.9296], ["O", 0.3141, 0.9401, 0.1098], ["O", 0.7994, 0.588, 0.8668], ["O", 0.4773, 0.7861, 0.2188], ["O", 0.0173, 0.8215, 0.9464], ["O", 0.3559, 0.9574, 0.66], ["Zr", 0.8711, 0.7622, 0.4543], ["O", 0.2167, 0.7518, 0.2508], ["O", 0.4726, 0.5719, 0.4694], ["O", 0.6104, 0.9844, 0.6723], ["O", 0.1175, 0.251, 0.7824], ["O", 0.7039, 0.152, 0.4701]]}, "structure_after_r2scan": {"lattice_angstrom": [[11.072, -0.14, -0.096], [-0.14, 11.138, -0.164], [-0.096, -0.164, 10.83]], "sites_fractional": [["O", 0.0388, 0.1102, 0.9643], ["Zr", 0.0031, 0.9772, 0.3112], ["Zr", 0.3857, 0.941, 0.2965], ["O", 0.3959, 0.1453, 0.5287], ["N", 0.1701, 0.7687, 0.6516], ["O", 0.2948, 0.7435, 0.9508], ["O", 0.4533, 0.7576, 0.7361], ["Hf", 0.5383, 0.3168, 0.2652], ["O", 0.9141, 0.2349, 0.6448], ["O", 0.1117, 0.4005, 0.9765], ["Zr", 0.6715, 0.553, 0.0277], ["O", 0.3464, 0.5469, 0.1869], ["O", 0.0333, 0.8883, 0.4736], ["O", 0.0045, 0.629, 0.458], ["N", 0.5532, 0.6743, 0.9693], ["Zr", 0.1985, 0.4228, 0.8019], ["O", 0.2875, 0.3058, 0.6617], ["O", 0.0029, 0.1478, 0.3925], ["Zr", 0.0938, 0.6309, 0.2918], ["O", 0.825, 0.9308, 0.3934], ["O", 0.1792, 0.3111, 0.4333], ["Zr", 0.3786, 0.6602, 0.3297], ["O", 0.082, 0.6306, 0.0902], ["O", 0.7651, 0.6229, 0.3812], ["Zr", 0.7504, 0.7288, 0.7581], ["O", 0.0617, 0.5627, 0.8178], ["O", 0.3265, 0.5362, 0.6915], ["N", 0.222, 0.0093, 0.3537], ["Zr", 0.4627, 0.5729, 0.8274], ["Zr", 0.6518, 0.5646, 0.5143], ["Hf", 0.0884, 0.2479, 0.5795], ["Zr", 0.9688, 0.516, 0.9757], ["O", 0.6719, 0.7551, 0.57], ["O", 0.6597, 0.2895, 0.66], ["O", 0.9669, 0.7725, 0.278], ["O", 0.7991, 0.4756, 0.6059], ["O", 0.2356, 0.5792, 0.4189], ["Zr", 0.3019, 0.4472, 0.5238], ["O", 0.4053, 0.348, 0.3894], ["O", 0.8435, 0.568, 0.1162], ["O", 0.916, 0.3766, 0.4028], ["Zr", 0.7323, 0.4242, 0.7765], ["Hf", 0.055, 0.6277, 0.6406], ["O", 0.2332, 0.9892, 0.8601], ["O", 0.6656, 0.3956, 0.41], ["Zr", 0.5585, 0.1414, 0.5924], ["Zr", 0.7766, 0.1982, 0.084], ["O", 0.5338, 0.9443, 0.9725], ["Zr", 0.296, 0.1277, 0.739], ["Zr", 0.2078, 0.0881, 0.0427], ["O", 0.1114, 0.4552, 0.234], ["Zr", 0.2845, 0.8288, 0.7812], ["O", 0.5584, 0.9617, 0.4155], ["N", 0.8911, 0.3251, 0.1605], ["Zr", 0.6999, 0.0352, 0.3257], ["Zr", 0.4708, 0.2934, 0.9378], ["O", 0.4847, 0.1596, 0.7771], ["N", 0.3464, 0.4486, 0.921], ["O", 0.1154, 0.4476, 0.6131], ["N", 0.8624, 0.3614, 0.897], ["Zr", 0.2591, 0.409, 0.1025], ["Zr", 0.9155, 0.966, 0.997], ["O", 0.7552, 0.8724, 0.8661], ["Zr", 0.6368, 0.0343, 0.8626], ["N", 0.6386, 0.4428, 0.1725], ["Hf", 0.4521, 0.8062, 0.039], ["O", 0.1623, 0.0868, 0.6029], ["Zr", 0.0353, 0.2931, 0.2709], ["Hf", 0.9439, 0.2141, 0.8377], ["O", 0.6664, 0.1931, 0.2364], ["Hf", 0.7974, 0.3089, 0.518], ["Zr", 0.1494, 0.7959, 0.0659], ["Zr", 0.5043, 0.8469, 0.5782], ["N", 0.3665, 0.8225, 0.4493], ["O", 0.6195, 0.5775, 0.7057], ["N", 0.8362, 0.0329, 0.1632], ["O", 0.4241, 0.3149, 0.1176], ["Zr", 0.8012, 0.4616, 0.2621], ["O", 0.8974, 0.7248, 0.6508], ["N", 0.8142, 0.0979, 0.9038], ["Zr", 0.2081, 0.9168, 0.5214], ["N", 0.1966, 0.2247, 0.1832], ["N", 0.5882, 0.439, 0.8922], ["O", 0.6125, 0.1872, 0.9836], ["O", 0.0755, 0.9595, 0.1339], ["Hf", 0.2931, 0.1855, 0.3551], ["O", 0.4404, 0.1209, 0.2748], ["O", 0.3025, 0.2012, 0.9271], ["O", 0.3112, 0.9367, 0.1053], ["O", 0.8037, 0.5932, 0.8723], ["O", 0.4767, 0.7882, 0.2193], ["O", 0.0159, 0.8222, 0.9456], ["O", 0.3539, 0.9547, 0.6606], ["Zr", 0.8778, 0.7648, 0.4482], ["O", 0.2223, 0.7543, 0.2496], ["O", 0.4767, 0.5757, 0.4652], ["O", 0.6079, 0.9875, 0.6741], ["O", 0.1136, 0.2481, 0.7726], ["O", 0.7071, 0.1517, 0.4716]]}, "run_times": ["r²SCAN and HSE06 on the channel's crystal in our DFT code (8 atoms): 40 s on 16 vCPUs (AMD EPYC).", "melt, quench and vibrations of the glass with PET-MAD, 6 runs (99 atoms): 748 to 872 s each on 4 vCPUs (Intel Xeon).", "r²SCAN relaxation of the glass in our DFT code, 6 runs (99 atoms): 153 to 551 s each on 16 vCPUs (AMD EPYC, Intel Xeon).", "levels of the glass in our DFT code, once with HSE06 and twice with dielectric-dependent PBE0, 6 runs (99 atoms): 243 to 441 s each on 16 vCPUs (AMD EPYC).", "melt and quench of the insulator on the channel with PET-MAD, 10 runs (218 atoms): 1,100 to 1,561 s each on 16 vCPUs (AMD EPYC).", "r²SCAN relaxation of the stack in our DFT code, 10 runs (218 atoms): 206 to 440 s each on 16 vCPUs (AMD EPYC, Intel Xeon)."]}